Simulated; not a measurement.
{"formula": "Pd6AuIn2", "space_group": "C2/m", "property": "Bader charges", "method": {"name": "r²SCAN, with Bader's analysis of the density", "program": "our DFT code", "known_error": "In our tests on over 100 crystals, our DFT code's and VASP's mean charges of an element differed by 0.01 e in the median, and by about 0.3 e at most, in perchlorates, where our DFT code's match a calculation with all the electrons."}, "notes": ["Sites are numbered by element in the order of the structure's list, and are given only where an element's atoms differ by 0.05 e or more.", "A Bader charge is not an oxidation state: in a salt it's usually smaller, and in an alloy it also counts how the atoms share the space.", "Our own script averages the atoms' charges, and gives any maximum of the density on a bond between two like atoms of a non-metal or metalloid to those atoms.", "Electrons between the atoms, as in an electride, count as an atom's unless the density has a maximum there.", "The values leave out spin–orbit coupling."], "structure": {"cell": {"a": 7.564, "b": 4.681, "c": 8.311, "beta": 96.09}, "sites": [["Pd", "4i", 0.0041, 0, 0.3336], ["Pd", "4i", 0.3303, 0, 0.5525], ["Pd", "4i", 0.3308, 0, 0.8894], ["Au", "2a", 0, 0, 0], ["In", "4i", 0.3389, 0, 0.2299]], "relaxed_in": "r²SCAN", "starting_structure": "a calculated one from the Alexandria database"}, "values": {"mean_charges_e": {"Pd": -0.23, "Au": -0.31, "In": 0.83}, "charges_of_unlike_sites_e": {"Pd1": -0.24, "Pd2": -0.19, "Pd3": -0.25}, "mean_basin_volumes_Å3": {"Pd": 16.4, "Au": 18.2, "In": 14.8}}, "ground_state": {"method": "r²SCAN", "program": "our DFT code", "energy_above_hull_meV_per_atom": 50, "magnetic_order": "none"}, "run_times": {"this_property": ["Our DFT code, r²SCAN single point with Bader charges (9 atoms, 605 k-points): 19 s on 16 vCPUs (Intel Xeon)."]}}